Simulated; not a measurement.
{"property": "capture of carriers at a defect's level", "host": "α-Al₂O₃", "formula": "Al2O3", "space_group": "R-3c", "defect": "Cd on a site of Al", "symbol": "Cd_Al", "level": "(+1/0)", "series": ["Capture at the levels of Cd_Al in α-Al₂O₃", "Capture at the (+1/0) level of Cd_Al in α-Al₂O₃, alone and with a neighbouring defect", "Capture at the (+1/0) level of defects on a site of Al in α-Al₂O₃", "Capture at the (+1/0) level of Cd on a cation's site, in several hosts"], "method": "Every value is calculated by DFT, and not measured, in our plane-wave PAW DFT code. Each is under its method's name: the screened hybrid HSE06; DD-r²SCAN, which is r²SCAN with a share of 1/ε∞ = 0.322 of unscreened exact exchange; the middle-range hybrid HISS; or plain r²SCAN, whose gap is too narrow. The cell has 190 sites, on r²SCAN's lattice, with one mean-value k-point and smooth cutoffs centred on 510 eV (HSE06 and HISS) and 540 eV (DD-r²SCAN and r²SCAN). Each charge's start came from a search of many sites, shapes and spins in r²SCAN and HSE06. HSE06 relaxed those starts. To find two states that a downhill path joins, one charge's structure is then given the other charge and relaxed. Each method relaxed both states at those spins, and followed each along the line through the minima, with closed shells kept unpolarised. Lower electronic states were searched for at both minima's structures, and not at the other points. The points take a looser SCF tolerance than the default, which moved a test's energy by under 0.2 meV. Where the carrier leaves its orbital on the defect, the difference of the two curves is extended as a straight line. Levels have Kumagai and Oba's correction (Phys. Rev. B 89, 195205), and count from that method's own band edges. The ions beyond the cell are added, as a second vibration that a point charge displaces, to the relaxation energies, Huang–Rhys factors, light, barriers and cross-sections. Cross-sections follow Alkauskas, Yan and Van de Walle (Phys. Rev. B 90, 075202), on each method's anharmonic curves. All take HSE06's electron–phonon coupling with the bands within 26 meV of the edge, uncorrected for the cell's charge, and a point charge's Sommerfeld factor at HSE06's harmonic mean mass. That analysis is by our own code. There is no spin–orbit coupling, dispersion term, vibrational entropy or narrowing of the gap by vibrations.", "lab_check": {"result": "This kind missed most of the marks that were set before it was compared with measurements. Only its levels passed. The figures are HSE06's, mostly for Si, Ge and GaN, and no gate oxide or silicon nitride was checked.", "levels": "Passed in HSE06 and DD-r²SCAN, and missed in the other two. 55 of 57 were found, and missed by 0.13 eV on average (10% of the gap), and by up to 0.67. DD-r²SCAN's missed by 0.13, HISS's by 0.18 and r²SCAN's by 0.28. Differences within a host missed by 0.14 eV, which is 90% of their mean size, though those over 0.2 eV had the right sign in 93% of pairs. The only three in oxides (Ga₂O₃ and ZnO) were all about 0.4 eV too shallow (34 to 71% of their depth). HSE06's gaps of GaN and AlN are 8% too narrow, and the other hybrids' 5 to 16% too wide. Oxides' gaps may be further off.", "relaxation_energies": "Missed. 20 were too large by 0.17 eV on average (53% of the measured mean), as an offset and not a factor, and the other hybrids' were larger still. In GaN about 0.07 eV of that comes from how the measured ones are defined. Changes within a host were good to 28%, and those over 0.1 eV had the right sign in 96% of pairs. Ten phonon energies were 37% too low, largely as they leave out the ions beyond the cell.", "light": "Missed. All 16 energies were too low, by 0.45 eV on average (17%; DD-r²SCAN's missed by 12% and HISS's by 11%) and by up to 1.3 in ZnO, though changes over 0.2 eV within a host all had the right sign. Ten widths in GaN were within 11% on average, but their order was unreliable.", "cross_sections": "Missed badly. 30 of 44 got a value. The 16 that release under three times their relaxation energy were off by a median factor of 10, and by up to 10⁵. The other 14 were off by a median factor of about 6,000, and by up to 10¹⁰ or more, nearly all too low, as were all 7 at attractive centres.", "barriers": "Missed. The cross-sections' own had a value for only 11, which missed by 0.02 eV on average, or as much as their size. Of the 16 classical barriers on the curves, 8 were under 0.1 eV, and the rest were 0.12 to 2.3 eV. So a high barrier or a small cross-section here doesn't show that the real capture is slow."}, "known_error": "A random sample, of 69 levels of 25 defects, was repeated in HSE06 in a cell about twice as large, at one k-point. In gaps over 2 eV the levels moved by 0.3% of the gap on average, the relaxation energies by 1.5% of their mean and the barriers by 5% of theirs. In narrower gaps those were 1.3%, 7% and 27%, the last mostly in a few cases. Cross-sections typically moved under twofold, but at worst by over 10⁵ (in Ge). By the later, fuller set of those repeats, about one in nine distances between the minima, and one in seven Huang–Rhys factors, moved by 10% or more. Searching 26 crossings in all coordinates changed their barriers by about 20% of their mean, and lowered 5 by over 0.1 eV. In a small cell, VASP's HSE06 repeated 172 sums of the two relaxation energies to 0.3% of their mean in the wider gaps, and to 0.5% in the narrower. In one more it ended in another electronic state, and was 55% higher. A barrier that rests on an extended curve is rough. Searching 47 defects again, with three times the random moves, found a state that was over 0.1 eV lower at 5 of their 154 stable charges (3%), all in oxides.", "definitions": "Q is the mass-weighted distance along the straight line from the higher charge's minimum (x = 0) to the lower's (x = 1). A charge's relaxation energy is its energy at the other's structure above its own minimum. Its phonon energy is from the cell's curvature along Q about that minimum, and its Huang–Rhys factor counts the phonons in its relaxation. A barrier on the curves is the least classical energy at which the two states meet, with the carrier at its band's edge. Tunnelling or a crossing off the line can make a real activation energy far lower, and a repulsive centre's field adds to it. Marcus's is (released − λ)²/4λ, for the mean relaxation energy λ, where the two are within twofold. A capture is inverted if it releases more than the final charge's relaxation energy. Light's energies are vertical ones, between the level and that band's edge. They're given where they lie in the gap and both charges keep the carrier on the defect, and don't show that it glows. A width is at half height, for a Gaussian. It takes one vibration along the line for all those in the cell, and so is narrower than they would give wherever soft and stiff ones both take part. A cross-section is for direct capture by many phonons alone, into one final structure, and is the coefficient over √(3kT/m), with the density-of-states mass. It leaves out capture through excited or hydrogen-like states, other vibrations, Auger capture and light, so a real one can be far larger. The carrier is taken to be in its band, though many oxides trap holes by themselves. A host's atom between the sites, with an empty site beside it, has sometimes just swung aside by about 1 Å, with its bonds whole. A small v is a vacancy.", "notes_with_values_in_HSE06_unless_they_name_another_method": ["Some of these results are doubtful; see the notes after them."], "band_gap_eV": {"HSE06": 8.11, "DD-r²SCAN": 10.15, "HISS": 9.45, "r²SCAN": 7.15}, "level_above_valence_band_eV": {"HSE06": 0.95, "DD-r²SCAN": 1.61, "HISS": 1.17, "r²SCAN": 0.52}, "distance_between_the_minima_u½Å": {"HSE06": 1.27, "DD-r²SCAN": 2.44, "HISS": 2.38, "r²SCAN": 1.15}, "longest_move_of_an_atom_Å": {"HSE06": 0.08, "DD-r²SCAN": 0.18, "HISS": 0.17, "r²SCAN": 0.08}, "part_of_each_relaxation_energy_from_ions_beyond_the_cell_eV": 0.39, "states": [{"charge": 1, "net_spin_μB": 2, "structure_in_HSE06": "One Cd lies on a 6-fold site of Al, with 6 O at 2.04 to 2.15 Å.", "relaxation_energy_eV": {"HSE06": 0.77, "DD-r²SCAN": 0.92, "HISS": 0.94, "r²SCAN": 0.66}, "phonon_energy_meV": {"HSE06": 45, "DD-r²SCAN": 30, "HISS": 33, "r²SCAN": 42}, "Huang_Rhys_factor": {"HSE06": 12.0, "DD-r²SCAN": 21.0, "HISS": 20.0, "r²SCAN": 9.9}}, {"charge": 0, "net_spin_μB": 1, "structure_in_HSE06": "One Cd lies on a 6-fold site of Al, with 6 O at 2.03 to 2.25 Å.", "relaxation_energy_eV": {"HSE06": 0.82, "DD-r²SCAN": 1.11, "HISS": 1.03, "r²SCAN": 0.68}, "phonon_energy_meV": {"HSE06": 48, "DD-r²SCAN": 35, "HISS": 34, "r²SCAN": 45}, "Huang_Rhys_factor": {"HSE06": 13.0, "DD-r²SCAN": 24.0, "HISS": 22.0, "r²SCAN": 10.0}}], "electron_capture": {"reaction": "Cd_Al(+1) + e⁻ → Cd_Al(0)", "centre": "attractive", "energy_released_eV": {"HSE06": 7.16, "DD-r²SCAN": 8.54, "HISS": 8.27, "r²SCAN": 6.63}, "barrier_rests_on_an_extended_curve_in": "HSE06, DD-r²SCAN, HISS and r²SCAN", "barrier_on_the_curves_eV": {"HSE06": "over 2.5", "DD-r²SCAN": "over 2.5", "HISS": "over 2.5", "r²SCAN": "over 2.5"}, "Marcus's_barrier_eV": {"HSE06": "over 2.5", "DD-r²SCAN": "over 2.5", "HISS": "over 2.5", "r²SCAN": "over 2.5"}, "emitted_light_eV": {"HSE06": 6.34, "DD-r²SCAN": 7.43, "HISS": 7.25, "r²SCAN": 5.95}, "its_width_at_0_K_eV": {"DD-r²SCAN": 0.59, "HISS": 0.58}, "absorbed_light_that_frees_the_carrier_eV": {"HSE06": 7.93, "DD-r²SCAN": 9.46, "HISS": 9.21}, "doubts_on_the_cross_section": "In HSE06 the capture releases over three times its relaxation energy, where one vibration gives far too little, and other routes usually take over. An attractive centre often captures much faster through its hydrogen-like states.", "direct_multiphonon_cross_section_at_300_K_cm²": {"HSE06": "under 1e-24", "DD-r²SCAN": "under 1e-24", "HISS": "under 1e-24", "r²SCAN": "under 1e-24"}, "in_HSE06": {"coupling_eV_per_u½Å": 0.048, "coupling_taken_at": "Cd_Al(0)", "Sommerfeld_factor_at_300_K": 10.0}}, "hole_capture": {"reaction": "Cd_Al(0) + h⁺ → Cd_Al(+1)", "centre": "neutral", "energy_released_eV": {"HSE06": 0.95, "DD-r²SCAN": 1.61, "HISS": 1.17, "r²SCAN": 0.52}, "barrier_on_the_curves_eV": {"HSE06": 0.01, "HISS": 0.02, "r²SCAN": 0.01}, "Marcus's_barrier_eV": {"HSE06": 0.01, "DD-r²SCAN": 0.09, "HISS": 0.01, "r²SCAN": 0.01}, "emitted_light_eV": {"HSE06": 0.18, "DD-r²SCAN": 0.69, "HISS": 0.23}, "its_width_at_0_K_eV": {"DD-r²SCAN": 0.55}, "absorbed_light_that_frees_the_carrier_eV": {"HSE06": 1.78, "DD-r²SCAN": 2.72, "HISS": 2.2, "r²SCAN": 1.2}, "doubts_on_the_cross_section": "The coupling was taken at a minimum beyond the stretch over which the curves follow one orbital, so it may be another orbital's. The coupling is that of one of several orbitals of nearly the same energy, so the carrier's own may differ.", "direct_multiphonon_cross_section_at_300_K_cm²": {"HSE06": 2.2e-15, "DD-r²SCAN": 4.5e-16, "HISS": 6.1e-15, "r²SCAN": 1.9e-15}, "its_range_among_the_hybrids_in_decades": 1.1, "in_HSE06": {"coupling_eV_per_u½Å": 0.023, "coupling_taken_at": "Cd_Al(+1)", "Sommerfeld_factor_at_300_K": 1.0, "coefficient_at_300_K_cm³_per_s": 1.7e-08, "cross_section_cm²": {"150 K": 3e-15, "450 K": 1.8e-15}, "its_activation_energy_near_300_K_eV": -0.01}}, "agreement_between_methods": {"the_level_lies": {"in the gap's lower half": "HSE06, DD-r²SCAN, HISS and r²SCAN"}, "the_lower_barrier_on_the_curves_is": {"the hole's": "HSE06, DD-r²SCAN, HISS and r²SCAN"}, "the_electron's_capture_is": {"inverted": "HSE06, DD-r²SCAN, HISS and r²SCAN"}, "the_hole's_capture_is": {"inverted": "HSE06, DD-r²SCAN and HISS", "not inverted": "r²SCAN"}, "range_of_λ_among_the_hybrids_as_percent_of_its_mean": 23}, "atoms_in_HSE06": {"orbital_that_takes_the_carrier": "By Löwdin's projections at x = 0.5 and one k-point, which can make like atoms differ, it has 23% on O5 (mostly p), 20% on O2 (mostly p), 11% on O4 (mostly p), 10% on Cd1 (mostly d) and 10% on O1 (mostly p), and 3% on the half of the atoms that is furthest from the defect.", "bonds_and_near_distances_that_change_most_Å_from_+1_to_0": ["O5–Cd1 2.149 → 2.250", "Al1–O5 2.011 → 1.938", "O7–Al2 1.938 → 2.005", "Al4–O5 1.879 → 1.816", "O4–Cd1 2.149 → 2.204", "Al3–O2 1.910 → 1.856"], "columns": "atom | place at x = 0, in Å from the defect's middle | move to x = 1, in Å | moments at x = 0 and 1, in μB | Bader charges likewise", "nearest_atoms": ["Cd1 | 0.00 0.00 0.00 | -0.01 0.00 -0.08 | 0.26 0.14 | 1.48 1.42", "O1 | 1.03 1.56 -0.81 | 0.02 0.02 0.00 | 0.20 0.12 | -1.46 -1.53", "O2 | -1.87 0.12 -0.81 | -0.07 0.01 -0.02 | 0.20 0.01 | -1.46 -1.62", "O3 | 0.83 -1.68 -0.81 | 0.01 -0.01 -0.01 | 0.20 0.18 | -1.46 -1.48", "O4 | -0.71 -1.36 1.50 | -0.01 0.00 0.00 | 0.27 0.13 | -1.43 -1.56", "O5 | 1.53 0.06 1.50 | 0.02 -0.01 0.03 | 0.26 0.01 | -1.43 -1.66", "O6 | -0.82 1.30 1.50 | 0.01 0.01 -0.02 | 0.27 0.25 | -1.43 -1.45", "Al1 | 0.00 0.00 2.80 | 0.03 -0.01 -0.07 | 0.00 0.00 | 2.59 2.59", "Al2 | 2.44 1.43 0.55 | -0.03 -0.04 0.04 | 0.00 0.00 | 2.59 2.59", "Al3 | -2.41 1.38 -2.13 | -0.01 -0.01 0.01 | 0.00 0.00 | 2.59 2.59", "Al4 | 2.41 -1.41 2.27 | -0.01 0.04 0.00 | 0.01 0.00 | 2.59 2.59", "O7 | 3.15 2.66 -0.77 | 0.02 0.00 0.01 | 0.03 0.02 | -1.70 -1.71"]}, "curves_in_HSE06": {"columns": "x | Q in u½Å | the cell's energy in eV above its own minimum, of Cd_Al(+1) | of Cd_Al(0). Brackets mark a point that the curve leaves out, as one charge's electrons are changing their state there or before it, and a dash one that wasn't obtained.", "points": ["-2.48 | -3.14 | 2.609 | –", "-1.84 | -2.33 | 1.407 | –", "-1.22 | -1.54 | 0.607 | –", "-0.60 | -0.76 | 0.145 | (0.929)", "0.00 | 0.00 | 0.000 | (0.429)", "0.25 | 0.32 | 0.024 | 0.249", "0.50 | 0.63 | 0.096 | 0.111", "0.75 | 0.95 | 0.214 | 0.028", "1.00 | 1.27 | 0.376 | 0.000", "1.56 | 1.98 | 0.890 | 0.141", "2.17 | 2.74 | (1.597) | 0.600", "2.78 | 3.52 | – | 1.399", "3.43 | 4.34 | – | 2.594"]}, "host_crystal": {"primitive_cell_Å": ["-4.7596 0.0000 0.0000", "2.3798 -4.1219 0.0000", "-2.3798 1.3740 4.3321"], "supercell_matrix": [[-2, -3, -1], [0, 2, -1], [3, 0, -1]], "nearest_image_Å": 12.7, "means_over_directions_in_r²SCAN": {"optical_permittivity": 3.1, "static_permittivity": 10.1, "mean_longitudinal_optical_phonon_meV": 108}, "masses_of_one_band_and_valley_in_HSE06": {"electron": {"density_of_states": 0.38, "harmonic_mean": 0.38}, "hole": {"density_of_states": 2.1, "harmonic_mean": 0.9}}}, "notes_on_the_results": {"notes_with_values_in_HSE06_unless_they_name_another_method": ["In HSE06 and r²SCAN the carrier changes its orbital on the defect between the minima. The curves keep to one orbital, so barriers beyond that change are less sure.", "In r²SCAN a second electron changes its orbital between the two states, so a real capture probably passes through an excited state."]}, "run_times": ["HSE06 relaxation and search for lower electronic states in our DFT code, 3 runs (190 atoms): 21 to 56 s each on one H200.", "HSE06 in our DFT code: both charges' relaxations, the points of both curves, and the searches for lower electronic states (190 atoms): 217 s on one H200.", "HSE06 relaxation of the perfect supercell, and band edges in the primitive cell, in our DFT code (190 atoms): 22 s on one H200.", "HSE06 electron–phonon couplings with the band edges in our DFT code (190 atoms): 132 s on one H200.", "DD-r²SCAN in our DFT code: both charges' relaxations, the points of both curves, and the searches for lower electronic states (190 atoms): 294 s on one H200.", "DD-r²SCAN relaxation of the perfect supercell, and band edges in the primitive cell, in our DFT code (190 atoms): 14 s on one H200.", "HISS in our DFT code: both charges' relaxations, the points of both curves, and the searches for lower electronic states (190 atoms): 309 s on one H200.", "HISS relaxation of the perfect supercell, and band edges in the primitive cell, in our DFT code (190 atoms): 28 s on one H200.", "r²SCAN in our DFT code: both charges' relaxations, the points of both curves, and the searches for lower electronic states (190 atoms): 1,458 s on 32 vCPUs (Intel Xeon).", "r²SCAN relaxation of the perfect supercell, and band edges in the primitive cell, in our DFT code (190 atoms): 12 s on 32 vCPUs (AMD EPYC)."]}